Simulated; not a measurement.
{"material": "amorphous Zr₅₀Ti₄₂La₈ oxide", "nominal_atomic_percent": {"La": 2.7, "O": 66.22, "Ti": 14.19, "Zr": 16.89}, "how_its_cells_were_made": "The learned potential PET-MAD-S 1.6 cooled 6 melts of about 99 atoms (starting temperature 3400 to 3800 K) at 75 to 240 K/ps, with its pressure corrected to DFT's, to 45% of their starting temperature, and then to 300 K in a few ps. VASP, in r²SCAN+rVV10 without spin, then relaxed each glass's atoms and volume at 0 K. Springs kept the hot anions from pairing. So fast a quench leaves more disorder than a real glass has, and the composition may really crystallise or unmix.", "cell": "Number 6 of 6. One cell's values scatter about the glass's.", "atoms_in_the_cell": {"La": 2, "O": 65, "Ti": 14, "Zr": 17}, "structure": {"method": "A learned potential's quench, last relaxed in r²SCAN+rVV10 by our DFT code.", "cubic_cell_side_angstrom": 10.677, "positions_angstrom": {"La": [[6.72, 9.76, 8.56], [10.63, 5.81, 8.48]], "O": [[2.27, 7.36, 4.84], [8.79, 9.53, 7.45], [9.82, 3.02, 3.99], [4.77, 7.64, 4.93], [1.48, 1.72, 2.95], [8.46, 1.61, 6.52], [7.5, 2.84, 8.68], [2.67, 9.49, 10.1], [5.13, 0.89, 8.43], [2.43, 4.01, 1.73], [6.81, 2.14, 3.28], [0.15, 8.26, 9.16], [6.08, 9.02, 3.15], [9.49, 4.33, 6.64], [10.49, 5.27, 0.29], [1.92, 4.54, 9.17], [10.07, 2.39, 1.27], [7.3, 3.92, 5.12], [10.28, 6.78, 5.92], [9.03, 8.58, 0.52], [5.54, 2.26, 6.28], [4.67, 4.48, 4.84], [5.97, 7.55, 9.35], [6.07, 10.38, 6.42], [8.39, 6.64, 8.24], [3.46, 6.09, 3.0], [4.07, 0.81, 1.47], [7.49, 2.55, 0.91], [4.94, 2.45, 10.3], [8.01, 9.08, 4.8], [0.54, 2.12, 6.59], [4.98, 4.94, 9.29], [10.46, 3.06, 9.3], [8.31, 4.54, 2.64], [10.53, 6.25, 3.39], [3.74, 8.53, 1.7], [1.82, 9.81, 2.92], [6.58, 4.76, 7.39], [5.25, 9.82, 10.41], [1.78, 3.99, 4.5], [4.28, 6.08, 7.03], [8.55, 0.26, 9.86], [4.27, 2.55, 3.35], [5.48, 4.36, 1.8], [0.25, 0.16, 8.49], [1.14, 7.54, 1.22], [10.09, 8.91, 3.03], [0.46, 10.26, 0.68], [3.43, 2.96, 7.72], [2.04, 7.03, 7.7], [2.67, 0.52, 8.09], [2.08, 1.96, 10.3], [4.45, 10.35, 4.64], [7.47, 5.47, 10.64], [5.64, 7.06, 1.24], [6.52, 7.84, 6.61], [3.39, 6.95, 10.0], [3.53, 9.15, 7.03], [7.95, 6.3, 5.15], [6.08, 6.16, 3.49], [0.62, 9.25, 6.27], [8.11, 7.1, 2.27], [8.66, 0.43, 2.43], [10.59, 0.56, 4.64], [2.67, 1.38, 5.23]], "Ti": [[9.96, 9.64, 10.05], [8.53, 2.66, 2.62], [8.01, 3.32, 6.82], [3.29, 7.47, 6.31], [6.06, 9.14, 5.12], [3.19, 4.35, 3.36], [3.37, 5.7, 8.75], [6.79, 5.95, 9.06], [1.04, 2.3, 4.76], [5.72, 2.98, 4.65], [4.67, 8.08, 0.03], [4.73, 7.38, 2.95], [2.0, 9.02, 1.16], [6.84, 5.62, 1.82]], "Zr": [[9.39, 5.04, 4.6], [5.5, 2.44, 1.55], [9.97, 6.79, 1.49], [3.81, 0.66, 10.04], [4.14, 0.59, 6.55], [9.99, 0.33, 6.58], [10.67, 0.33, 2.59], [5.32, 3.1, 8.37], [8.03, 9.12, 2.69], [5.99, 5.9, 5.6], [8.55, 7.77, 6.5], [8.78, 2.2, 10.1], [3.25, 0.61, 3.33], [1.59, 2.33, 8.33], [0.52, 8.02, 4.55], [1.01, 3.55, 0.49], [1.67, 9.28, 8.14]]}}, "density": {"method": "The volume that VASP's r²SCAN+rVV10 gave after the learned potential's quench.", "known_error": "It was 4% from the measured density (root mean square) in 45 oxide glasses and dense films.", "g_per_cm3": 4.83}, "thermal_conductivity": {"method": "Calculated by the harmonic theory of Allen and Feldman, in r²SCAN+rVV10 without spin, by our plane-wave PAW DFT code. That relaxed the cell's atoms again at its volume, to 0.003 eV/Å, and found its force constants by perturbation theory, at 500 eV and Γ. They were interpolated to 4×4×4 wavevectors, with the long-ranged forces of the Born charges. A mode's diffusivity sums its couplings to the others by the heat flux, and we gave that sum's delta function a Gaussian's standard deviation of 1.2 meV, which is four spacings of the lower half of the modes. The modes have Bose–Einstein statistics, and the structure is frozen at every temperature. Anharmonicity, the long free paths of sound waves, any electrons' heat and a film's interfaces are left out.", "known_error": "It usually reads low, and it failed its check on films. For about 55 bulk oxide glasses at room temperature, it gave a median 0.8 of the measured value, and 0.65 to 1.1 for eight in ten. About a quarter of those were measured as diffusivities, which we multiplied by our own heat capacities. For 19 oxide and nitride films the median was 0.8 too, but that range was 0.5 to 1.6, and it predicted the changes between one laboratory's films no better than assuming none. In–Zn and In–Ga–Zn oxides read 0.45 to 0.75, and no oxide of Hf or Zr could be checked. Other temperatures are nearly unchecked, and the cold values can be much lower still, as Si₃N₄'s was at 100 K.", "at_300_k_w_per_m_k": 0.972, "along_x_y_and_z_at_300_k_w_per_m_k": [0.967, 0.934, 1.02], "by_temperature_w_per_m_k": {"100 K": 0.451, "150 K": 0.651, "200 K": 0.796, "250 K": 0.899, "300 K": 0.972, "400 K": 1.06, "500 K": 1.11, "600 K": 1.14}}, "dielectric_response": {"method": "Perturbation theory in r²SCAN+rVV10 by our DFT code, on a shifted 2×2×2 mesh, with the ions' part from the harmonic modes at Γ. One soft mode can dominate that part in a cell.", "known_error": "These weren't themselves checked against measurements. In 356 oxide cells both constants were a median 2% above those of a method in VASP, whose static constant erred by about 25% against measured oxides. That one was 1.6 to 1.8 times too high for five of nine films with much La or Zr, and only 0.4 to 0.6 of the four highest measured constants, those of Nb₂O₅, SrTa₂O₆, LaLuO₃ and a bismuth borate.", "electronic_dielectric_constant": 4.88, "static_dielectric_constant": 24.3, "mean_born_charges_e": {"La": 4.5, "O": -2.6, "Ti": 5.0, "Zr": 5.29}}, "notes_on_the_results": {"remarks": ["1 of the 6 melts showed Bragg peaks at first, and ended amorphous only when cooled again, faster."]}, "run_times": ["r²SCAN+rVV10 relaxation, perturbation theory with a field and Allen–Feldman sums in our DFT code (98 atoms): 620 s on 16 vCPUs (AMD EPYC)."]}